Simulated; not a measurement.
{"formula": "LaMo2F11", "space_group": "Ibam", "property": "effective masses", "method": {"name": "r²SCAN+U without spin–orbit coupling or phonons, as the bare bands' conductivity masses, averaged over each edge's carriers at 300 K", "program": "The DFT code and BoltzTraP2 26.3.1"}, "notes": ["A carrier's mass is the harmonic mean over directions.", "The distance to the next band is the least at one k-point, among the states within 0.1 eV of the edge.", "The moments are held in their order, which a real crystal may have lost at 300 K. Another order, even of nearly the same energy, can halve or double a heavy mass.", "Values are capped at 50 mₑ. A heavier mass is only rough, and the interpolation's noise can make it far too light.", "These masses can depend strongly on the U, and with the same U two codes differed by a quarter in one of our tests. Real carriers in such a crystal may hop as small polarons, which are left out.", "Coordinates of k are in the reciprocal axes of the conventional cell.", "The remaining notes are on the crystal's structure and ground state.", "The gap in r²SCAN+U may be too narrow, but a U on Mo or W can also open a gap in a crystal that is really a metal.", "r²SCAN+U can choose the wrong magnetic order, or give one to a crystal that really has none."], "caution": "Some of these results are doubtful; see the notes after them.", "values": {"electron_mass_mₑ": 3.3, "electron_masses_by_direction_mₑ": {"along b": 1.8, "along a": 2.9, "along c": 35}, "electron_density_of_states_mass_mₑ": 4.1, "effective_density_of_conduction_states_at_300_K_per_cm3": 2.1e+20, "conduction_bottom_at": "zone-boundary point k = (0, 0, 1)", "distance_to_the_next_conduction_band_of_its_spin_eV": 0.21, "hole_mass_mₑ": 13, "hole_masses_by_direction_mₑ": {"along b": 4.7, "along a": "over 50", "along c": "over 50"}, "hole_density_of_states_mass_mₑ": 16, "effective_density_of_valence_states_at_300_K_per_cm3": 1.6e+21, "valence_top_at": "zone-boundary point k = (0.5, 0, 0.5)", "distance_to_the_next_valence_band_of_its_spin_eV": 0.0}, "structure": {"cell": {"a": 7.6, "b": 9.888, "c": 11.204}, "sites": [["La", "4a", 0, 0, 0.25], ["Mo", "8j", 0.1353, 0.3205, 0], ["F", "4d", 0.5, 0, 0], ["F", "8j", 0.1348, 0.7179, 0], ["F", "16k", 0.0953, 0.1922, 0.1345], ["F", "16k", 0.2416, 0.0725, 0.3752]], "relaxed_in": "r²SCAN+U (U = 2.7 eV on Mo)", "starting_structure": "a calculated one from the Alexandria database"}, "ground_state": {"method": "r²SCAN+U", "program": "dft", "energy_above_hull_meV_per_atom": 8, "magnetic_order": "antiferromagnetic"}, "notes_on_the_results": {"notes": ["Holes, whose edge lies at the zone-boundary point k = (0.5, 0, 0.5): 4.72 mₑ along b, 81 along a and 160 along c, with a harmonic mean of 13.0. Their density-of-states mass, with all bands and valleys, is 16.1 mₑ. At the edge's own wavevector, the next band of its spin lies 0.14 eV lower. Among the states within 0.1 eV of the edge, that vertical distance falls to zero."], "on_the_method": {"known_error": "We have no test on magnets or on bands as narrow as its electrons' and holes', whose masses depend strongly on the functional and the U, and whose real carriers often hop as small polarons."}}, "run_times": {"this_property": ["r²SCAN+U single point with band energies, 6 runs (28 atoms, 96 k-points, spin-polarised): from 31 s (bands at 1 k-point) to 4.4 min (bands at 320 k-points) on 16 vCPUs (AMD EPYC), summing to 14 min.", "BoltzTraP2, band interpolation and Boltzmann transport (28 atoms, 12 bands, 346 irreducible k-points): 6 s on 4 vCPUs (Intel Xeon).", "Together these used 3.6 vCPU-hours."]}}